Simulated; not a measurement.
{"formula": "La2CuAg", "space_group": "Amm2", "property": "relaxed structure and formation energy", "method": {"name": "r²SCAN", "program": "dft", "known_error": "On alloys and other crystals with few anions or none in our tests, it missed measured formation enthalpies by 0.05 eV per atom and volumes by 1.5% on average. Its competing phases and elements may have used any of our builds. Put on one zero, their energies agreed within 0.13 meV per atom in nine of ten, but about one magnetic run in fifty ended in another state."}, "notes": ["The hull is built from a list of measured and predicted phases of these elements, in the same method. Most of those were relaxed by a learned potential and then loosely by DFT, which in a few left the potential's cell as it was.", "In our tests the cohesive energies of 22 transition metals missed by 0.4 eV per atom on average, and a compound carries its elements' errors in proportion.", "The states at the Fermi level are averaged over about 0.1 eV.", "A label such as La1 counts that element's sites, in the structure's order.", "The formation energy is relative to double hcp La, fcc Cu and fcc Ag."], "caution": "Some of these results are doubtful; see the notes after them.", "structure": {"cell": {"a": 4.75, "b": 4.083, "c": 11.141}, "sites": [["La", "2a", 0, 0, 0], ["La", "2b", 0.5, 0, 0.2826], ["Cu", "2a", 0, 0, 0.7103], ["Ag", "2b", 0.5, 0, 0.573]], "relaxed_in": "r²SCAN", "before_relaxation": {"source": "a calculated one from the Alexandria database", "space_group": "Pm", "cell": {"a": 4.069, "b": 4.772, "c": 5.941, "beta": 109.25}, "sites": [["La", "1a", 0, 0, 0], ["La", "1b", 0.2803, 0.5, 0.5685], ["Cu", "1a", 0.7092, 0, 0.4267], ["Ag", "1b", 0.5734, 0.5, 0.1456]]}}, "values": {"formation_energy_eV_per_atom": -0.183, "energy_above_hull_meV_per_atom": 33, "cohesive_energy_eV_per_atom": 3.84, "band_gap_eV": 0.0, "states_at_fermi_level_per_eV_per_atom": 0.84, "unenhanced_sommerfeld_coefficient_mJ_per_K2_per_mol_of_atoms": 1.97, "density_g_per_cm3": 6.9, "volume_Å3_per_atom": 27.01, "magnetic_order": "ferromagnetic", "kind_of_order_is_decided_in_this_method": false, "net_moment_μB_per_formula_unit": 0.34, "dimensions_of_bonding": 3, "is_polar": true, "nearest_neighbours_Å": {"Cu–Ag": 2.83, "La–Ag": 3.1, "La–Cu": 3.11}, "neighbours": {"La1": "3 Cu (2 at 3.11 and 1 at 3.23 Å), 4 Ag at 3.24 Å and 6 La (2 at 3.94 and 4 at 3.96 Å)", "La2": "3 Ag (2 at 3.10 and 1 at 3.24 Å), 4 Cu at 3.23 Å and 6 La (2 at 3.94 and 4 at 3.96 Å)", "Cu": "2 Ag at 2.83 Å (114° apart) and 7 La (2 at 3.11 and 5 at 3.23 Å)", "Ag": "2 Cu at 2.83 Å and 7 La (2 at 3.10 and 5 at 3.24 Å)"}, "lowest_mixture_of_other_formulas": [{"formula": "LaCu", "space_group": "Pnma", "share_of_atoms": 0.5, "formation_energy_eV_per_atom": -0.162, "structure_is_from": "the Materials Project"}, {"formula": "LaAg", "space_group": "Pnma", "share_of_atoms": 0.5, "formation_energy_eV_per_atom": -0.268, "structure_is_by_analogy": true}], "energy_above_that_mixture_meV_per_atom": 33}, "notes_on_the_results": {"notes": ["DFT reaches this structure both by itself and after a learned potential has taken the relaxation's first steps. No distortion of lower symmetry was looked for, except any that an order of spins or orbitals brings, so the crystal may be unstable against one.", "The crystal's relaxation began in space group Pm with 4 atoms in the primitive cell, and ended within 0.03 Å of the higher symmetry of space group Amm2.", "Another structure of this formula, one from OQMD in space group Pmc2_1, lies 16 meV per atom below the crystal. That structure has a formation energy of −0.198 eV per atom and 26.8 Å³ per atom, and is listed with 8 atoms in its primitive cell. On its own mesh of k-points, that structure's gap is zero in r²SCAN.", "The magnetic order is undecided, since a rougher run with opposed spins, which are slight within the atomic spheres, ended near or below parallel spins and wasn't followed up. DFT often gives a metal weak moments that the real one lacks, so this one's may not be real."]}, "run_times": {"relaxation_and_ground_state": ["The learned potential PET-MAD, first guess at the structure, which DFT may not use (4 atoms): 8 s on 4 vCPUs (AMD EPYC).", "r²SCAN single point, 10 runs: from 8 s (4 atoms, 320 k-points, light settings) to 1.8 min (8 atoms, 150 k-points, spin-polarised, light settings) on 4 vCPUs (Intel Xeon), summing to 6.3 min.", "r²SCAN single point (8 atoms, 150 k-points, spin-polarised, light settings): 91 s on 16 vCPUs (Intel Xeon).", "r²SCAN relaxation, 5 runs (4 atoms): from 33 s (350 k-points, 14 steps) to 3.0 min (1,920 k-points, spin-polarised, 7 steps) on 16 vCPUs (Intel Xeon), summing to 6.2 min.", "r²SCAN relaxation (4 atoms, 150 k-points, spin-polarised, 3 steps): 39 s on 4 vCPUs (Intel Xeon).", "r²SCAN single point with band energies (4 atoms, 1,920 k-points, bands at 318 k-points, spin-polarised): 50 s on 16 vCPUs (Intel Xeon).", "Together these used 2.7 vCPU-hours."]}}